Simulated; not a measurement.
{"formula": "BaSr2TiO5", "space_group": "Immm", "property": "electric field gradients and quadrupole couplings", "method": {"name": "r²SCAN", "program": "dft", "known_error": "In our tests on 74 crystals, 83 quadrupole couplings of various elements lay typically 10% from the measured ones, and within 25% four times in five, though small ones can be far off."}, "notes": ["The gradients are for atoms at rest. Vzz is the tensor's principal value of largest size. A coupling is the size of eQVzz/h, for the isotope's tabulated quadrupole moment Q (Stone, IAEA, INDC(NDS)-0833, 2021). A site's number counts its element's sites in the structure's order.", "The remaining notes are on the crystal's structure and ground state.", "In a wide-gap oxide of Ti, V, Nb, Ta, Mo or W, the gap in r²SCAN is typically 0 to 15% below the measured edge of absorption, by our tests."], "caution": "Some of these results are doubtful; see the notes after them.", "structure": {"cell": {"a": 3.878, "b": 5.987, "c": 11.74}, "sites": [["Ba", "2a", 0, 0, 0], ["Sr", "4j", 0.5, 0, 0.2863], ["Ti", "2c", 0.5, 0.5, 0], ["O", "2d", 0.5, 0, 0.5], ["O", "8l", 0, 0.2309, 0.376]], "relaxed_in": "r²SCAN", "starting_structure": "a calculated one from the Alexandria database"}, "values": {"sites": {"Ba": {"Vzz_1e21_V_per_m2": 16.7, "asymmetry": 0.08, "isotope": "137Ba", "quadrupole_coupling_size_MHz": 95.5, "highest_NQR_line_MHz": 47.8}, "Sr": {"Vzz_1e21_V_per_m2": -6.79, "asymmetry": 0.56, "isotope": "87Sr", "quadrupole_coupling_size_MHz": 50.1, "highest_NQR_line_MHz": 8.13}, "Ti": {"Vzz_1e21_V_per_m2": 1.59, "asymmetry": 0.55, "Vzz_axis": "along b", "isotope": "49Ti", "quadrupole_coupling_size_MHz": 9.51, "highest_NQR_line_MHz": 1.97}, "O1": {"Vzz_1e21_V_per_m2": 1.22, "asymmetry": 0.95, "isotope": "17O", "quadrupole_coupling_size_MHz": 0.754, "highest_NQR_line_MHz": 0.201}, "O2": {"Vzz_1e21_V_per_m2": -0.94, "asymmetry": 0.19, "isotope": "17O", "quadrupole_coupling_size_MHz": 0.582, "highest_NQR_line_MHz": 0.173}}}, "ground_state": {"method": "r²SCAN", "program": "dft", "energy_above_hull_meV_per_atom": 29, "magnetic_order": "none"}, "notes_on_the_results": {"notes": ["Where the asymmetry is near 1, Vzz's sign and axis say little."]}, "run_times": {"this_property": ["r²SCAN single point with electric field gradients (9 atoms, 320 k-points): 10 s on 4 vCPUs (AMD EPYC)."]}}